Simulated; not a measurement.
{"formula": "Zr2TiNi4As4", "space_group": "Pm", "property": "band gap", "method": {"name": "HSE06, without phonons or spin–orbit coupling", "program": "dft", "known_error": "In our tests HSE06 closed several narrow gaps, of up to 0.3 eV, and an optical one of 0.75 eV. A zero can also be false where the real crystal has a lower symmetry."}, "values": {"band_gap_eV": 0.0}, "structure": {"cell": {"a": 6.419, "b": 3.76, "c": 7.121, "beta": 90.02}, "sites": [["Zr", "1a", 0, 0, 0], ["Zr", "1a", 0.4951, 0, 0.1456], ["Ti", "1b", 0.5428, 0.5, 0.5184], ["Ni", "1a", 0.4056, 0, 0.7639], ["Ni", "1a", 0.8884, 0, 0.3856], ["Ni", "1b", 0.1729, 0.5, 0.2718], ["Ni", "1b", 0.6594, 0.5, 0.8841], ["As", "1a", 0.2552, 0, 0.4637], ["As", "1a", 0.7744, 0, 0.6946], ["As", "1b", 0.2842, 0.5, 0.9287], ["As", "1b", 0.7914, 0.5, 0.2132]], "relaxed_in": "r²SCAN", "starting_structure": "a calculated one from the Open Quantum Materials Database"}, "ground_state": {"method": "r²SCAN", "program": "dft", "energy_above_hull_meV_per_atom": 48, "band_gap_eV": 0.0, "magnetic_order": "none"}, "notes_on_the_results": {"notes": ["The valence and conduction bands overlap, by at least 0.51 eV."]}, "run_times": {"this_property": ["HSE06 single point with band energies (11 atoms, 105 k-points, bands at 14 k-points): 49 s on 16 vCPUs (AMD EPYC)."]}}